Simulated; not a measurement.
{"formula": "Mn3Fe", "space_group": "Immm", "property": "magnetic ground state among collinear orders", "method": {"name": "r²SCAN", "program": "dft", "known_error": "On metals of V to Ni other than oxides and halides in our tests, it told rightly whether a magnet has a net moment or is an antiferromagnet in 82 of 96, made strong magnets' net moments 14% too large on average, and gave moments to 13 of 22 that have no magnetic order. Its competing phases and elements may have used any of our builds. Put on one zero, their energies agreed within 0.13 meV per atom in nine of ten, but about one magnetic run in fifty ended in another state."}, "notes": ["The moments are spins alone, and a site's is that within a sphere whose radius is about 0.4 of its atom's shortest bond.", "A label such as Mn1 counts that element's sites, in the structure's order.", "r²SCAN puts the magnetic metals Cr, Fe and Co too low in energy beside many of their compounds, so one that has been made can seem unstable, most of all where that element is among its competing phases.", "Plain r²SCAN's moments in the antiferromagnetic metals that we tested were about right where the measured ones are large, but 1 to 2 μB too high where those are about 2 μB or less. Plain r²SCAN also gives moments, small or large, to many metals that have no magnetic order.", "r²SCAN's large moments on Mn made several metals' volumes over 5% too large in our tests."], "caution": "Some of these results are doubtful; see the notes after them.", "values": {"magnetic_order": "antiferromagnetic", "kind_of_order_is_decided_in_this_method": true, "net_moment_μB_per_formula_unit": 0.0, "site_moments_μB": {"Mn1": [3.14, -3.14], "Mn2": [3.3, -3.3], "Fe": [1.9, -1.9]}, "list_of_orders": [{"order": "spins opposed in none of the Fe–Mn1 pairs at 2.55 Å, all of the Mn2–Mn2 pairs at 2.55 Å, half of the Mn1–Mn2 pairs at 2.67 Å and none of the Fe–Mn1 pairs at 3.95 Å (2.6 μB on Fe)", "energy_meV_per_magnetic_atom": -206}, {"order": "the ground state's order (spins opposed in none of the Fe–Mn1 pairs at 2.55 Å, all of the Mn2–Mn2 pairs at 2.55 Å, half of the Mn1–Mn2 pairs at 2.67 Å and all of the Fe–Mn1 pairs at 3.95 Å)", "energy_meV_per_magnetic_atom": -196}, {"order": "spins opposed in all of the Fe–Mn1 pairs at 2.55 Å, none of the Mn2–Mn2 pairs at 2.55 Å, all of the Mn1–Mn2 pairs at 2.67 Å and all of the Fe–Mn1 pairs at 3.95 Å (2.5 μB on Fe)", "energy_meV_per_magnetic_atom": -171}, {"order": "parallel spins (2.8 μB on Fe)", "energy_meV_per_magnetic_atom": 0}, {"order": "Fe opposed to Mn (spins opposed in all of the Fe–Mn1 pairs at 2.55 Å, none of the Mn2–Mn2 pairs at 2.55 Å, none of the Mn1–Mn2 pairs at 2.67 Å and all of the Fe–Mn1 pairs at 3.95 Å) (2.8 μB on Fe)", "energy_meV_per_magnetic_atom": 46}]}, "structure": {"cell": {"a": 3.236, "b": 3.94, "c": 7.896}, "sites": [["Mn", "2a", 0, 0, 0], ["Mn", "4j", 0.5, 0, 0.2517], ["Fe", "2c", 0.5, 0.5, 0]], "relaxed_in": "r²SCAN", "starting_structure": "a calculated one from the Alexandria database"}, "ground_state": {"method": "r²SCAN", "program": "dft", "energy_above_hull_meV_per_atom": 47}, "notes_on_the_results": {"notes": ["By their coarse meshes of k-points, the list's energies can be several meV off.", "The crystal's relaxation began in space group I4/mmm with 4 atoms in the primitive cell, and didn't keep that symmetry.", "Spins are opposed in all of the Mn2–Mn2 pairs at 2.55 Å and in all of the Mn1–Mn2 pairs at 2.56 Å.", "This is the lowest state found from 28 collinear starts. The list's distances and energies, per Mn or Fe atom, are from rougher runs with fewer k-points, on one structure from earlier in the search, far from the final one. With the two compared states relaxed and with the full k-points, this state lies 27 meV per Mn or Fe atom below the state that parallel spins led to. The order that is lowest in the list ends 27 meV per Mn or Fe atom above this one. Some spins of a parallel start turned over by themselves, so there is no relaxed parallel state to compare with. The list leaves out further states, from −145 up.", "By our own fit to the orders' energies, the couplings compete. So a non-collinear order, which this search leaves out, may be lower."]}}